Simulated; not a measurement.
{"formula": "GdScS3", "space_group": "Pnma", "property": "relaxed structure and ground state", "method": {"name": "HSEsol", "program": "dft", "in_general": "The crystal is relaxed with density functional theory in a plane-wave PAW code, using HSEsol, a hybrid of PBEsol with a quarter of exact exchange at short range, with spin. DFT starts from a learned potential's guess (PET-MAD or PET-OMat) where that lies near the starting structure, and from the starting structure too where the guess goes far. A few collinear magnetic orders are tried wherever a moment survives, and the relaxation keeps the starting symmetry unless such an order lowers it. All this is at 0 K, for perfectly ordered crystals, without zero-point energy, spin–orbit coupling, a Hubbard U or long-range dispersion forces. Here r²SCAN relaxes each crystal first and searches its magnetic orders. HSEsol then relaxes it again on a coarser k-mesh, and its energy is corrected to the usual mesh by the change that r²SCAN shows between the two. In HSE06, where we tested it, that leaves an error of about 2 meV per atom in an insulator, and up to 20 in a metal. Where both functionals give a crystal no moments and a gap of over 0.15 eV, and r²SCAN shows that the coarser mesh displaces its structure, that is corrected in the same way.", "caveats": ["HSEsol keeps HSE06's screening length, which HSE06's authors chose partly by its agreement with 13 solids' measured band gaps, and this crystal may have been among them."]}, "values": {"volume_Å3_per_atom": 20.9, "density_g_per_cm3": 4.74, "formation_energy_eV_per_atom": -2.27, "band_gap_eV": 2.68, "least_direct_gap_eV": 2.8, "magnetic_order": "antiferromagnetic", "net_spin_moment_μB_per_formula_unit": 0.0, "largest_atomic_spin_moment_μB": 6.99}, "structure": {"cell": {"a": 7.008, "b": 9.409, "c": 6.34}, "sites": [["Gd", "4c", 0.101, 0.25, 0.4606], ["Sc", "4a", 0, 0, 0], ["S", "4c", 0.4562, 0.25, 0.6384], ["S", "8d", 0.1846, 0.5673, 0.675]], "relaxed_in": "HSEsol", "starting_structure": "a measured one from the Crystallography Open Database", "before_relaxation": {"space_group": "Pnma", "cell": {"a": 7.036, "b": 9.457, "c": 6.383}, "sites": [["Gd", "4c", 0.0985, 0.25, 0.4626], ["Sc", "4a", 0, 0, 0], ["S", "4c", 0.4553, 0.25, 0.6385], ["S", "8d", 0.1849, 0.5669, 0.6752]]}}, "measured": ["Measured at an unlisted temperature: a = 7.036 Å, b = 9.457 Å and c = 6.383 Å (Jin et al., Journal of Solid State Chemistry 182, 1075, 2009; COD 1528608). The relaxed volume is 1.6% smaller. In the measured cell, the relaxed fractional coordinates put every atom within 0.03 Å of its measured place."], "notes_on_the_results": {"notes": ["Relaxed GdScS₃: space group Pnma, 20 atoms in the primitive cell, 20.90 Å³ per atom, 4.74 g/cm³", "Neighbours: Gd has 8 S (6 at 2.73 to 2.91 and 2 at 3.33 Å) [1 more S at 3.93 Å]. Sc has 6 S (2 at 2.51, 2 at 2.53 and 2 at 2.55 Å) [ScS₆ octahedron]. S1 has 2 Sc at 2.53 Å and 2 Gd at 2.73 and 2.74 Å. S2 has 2 Sc at 2.51 and 2.55 Å and 3 Gd (1 at 2.77, 1 at 2.91 and 1 at 3.33 Å). The shortest Gd–Sc distance is 3.66 Å.", "Formation energy: −2.270 eV per atom, from ferromagnetic hcp Gd (space group P6_3/mmc), hcp Sc (space group P6_3/mmc, ferromagnetic in the lowest state that our search found in HSEsol, unlike the real metal) and orthorhombic S₈ (space group Fddd).", "Magnetism: undecided, since the lowest states are too close to rank with confidence. One has a net moment of 3.5 μB per formula unit, and the results here are for another, which is antiferromagnetic, with no net moment. That doubt is from r²SCAN's search. Spins are parallel out to 4.41 Å, and opposed in all of the Gd–Gd pairs at 4.94 Å and in none at 5.07 Å. The spins form alternating (010) layers, 4.7 Å apart. The pairs that S bridges at over 140° are Gd–S–Gd at 6.05 Å (151°), all opposed. The moments within atomic spheres, whose radii are about 0.4 of each atom's shortest bond and so grow with it, are Gd ±6.99 μB. r²SCAN searched the magnetic orders from 13 collinear starts, and its best with opposed spins was then relaxed in HSEsol, as were parallel spins. In HSEsol it lies 0.4 meV per Gd below them, which is too little to rank them. In r²SCAN itself, the best order with opposed spins lies 0.5 meV per Gd below parallel spins.", "r²SCAN had relaxed the crystal to 21.57 Å³ per atom.", "Band gap (HSEsol): 2.68 eV, indirect, from Γ to the zone-boundary point k = (0.5, 0, 0.5). The least direct gap is 2.80 eV, at Γ. On this structure r²SCAN's gap is 2.08 eV, and direct. Here k is in the reciprocal axes of the conventional cell."]}, "run_times": {"this_calculation": ["r²SCAN single point, 12 runs (20 atoms, spin-polarised): from 13 s (18 k-points) to 48 s (18 k-points, light settings) on 4 vCPUs, summing to 5.7 min.", "r²SCAN single point, 13 runs (spin-polarised): from 9 s (40 atoms, 9 k-points, light settings) to 62 s (40 atoms, 8 k-points, light settings) on 16 vCPUs, summing to 5.7 min.", "r²SCAN relaxation (20 atoms, 24 k-points, spin-polarised, 5 steps): 19 s on 16 vCPUs (Intel Xeon).", "HSEsol single point, 4 runs (20 atoms, 18 k-points, spin-polarised): 2.2 to 9.5 min each on 16 vCPUs, summing to 18 min.", "PBEsol+U single point, 2 runs (20 atoms, 8 k-points, spin-polarised): 22 to 24 s each on 4 vCPUs (Intel Xeon).", "HSEsol relaxation, 2 runs (20 atoms, 18 k-points, spin-polarised, 6 steps): 33 to 35 min each on 16 vCPUs (Intel Xeon).", "r²SCAN single point with band energies, 2 runs (20 atoms, 96 k-points, spin-polarised): 26 s (bands at 4 k-points) and 1.9 min (bands at 52 k-points) on 16 vCPUs.", "HSEsol single point with band energies (20 atoms, 24 k-points, bands at 2 k-points, spin-polarised): 5.4 min on 16 vCPUs (AMD EPYC).", "Together these used 27 vCPU-hours."]}}